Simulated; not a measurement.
{"formula": "LiYbO2", "space_group": "I4_1/amd", "property": "phonon spectrum", "method": {"name": "harmonic phonons by finite displacements in r²SCAN", "program": "The DFT code for the forces and phonopy 4.13 for the interpolation, with our own scripts for the force constants and sums", "known_error": "Our tests against measurement had no spectrum whose electrons changed their state."}, "notes": ["Wavevectors q are in the reciprocal axes of the conventional cell.", "The values leave out spin–orbit coupling.", "The remaining notes are on the crystal's structure and ground state.", "A real form can lie above another if it is made at high pressure or temperature. DFT can also misrank two forms, as r²SCAN puts rutile above anatase, and hcp Co above bcc.", "r²SCAN binds trivalent Yb too weakly, by about 0.6 eV for each Yb atom beyond its usual error, and divalent YbCl₂ by 0.4, in our tests against measurement. It also puts Yb's filled 4f levels too high, which narrows the gap of a compound of divalent Yb or closes it.", "The ground state's two gaps alone don't show whether spin–orbit coupling has inverted the bands.", "Beside the open 4f shell of trivalent Ce, Eu or Yb, the gap in r²SCAN usually opens at the 4f levels, and was 4 to 8 times too narrow in our tests on five oxides.", "With spin–orbit coupling a gap in r²SCAN is usually too narrow, unless the bands are inverted, so it needn't be nearer the real one than the gap without.", "r²SCAN can choose the wrong magnetic order, or give one to a crystal that really has none."], "caution": "Some of these results are doubtful; see the notes after them.", "structure": {"origin_choice": 2, "cell": {"a": 4.371, "c": 10.03}, "sites": [["Li", "4a", 0, 0.75, 0.125], ["Yb", "4b", 0, 0.25, 0.375], ["O", "8e", 0, 0.25, 0.1498]], "relaxed_in": "r²SCAN", "starting_structure": "a calculated one from the Materials Project"}, "values": {"has_imaginary_modes": null, "highest_frequency_cm-1": null, "mean_frequency_cm-1": null, "zero_point_energy_meV_per_atom": null, "vibrational_entropy_J_per_K_mol_atoms": null, "isochoric_heat_capacity_J_per_K_mol_atoms": null}, "ground_state": {"method": "r²SCAN", "program": "dft", "energy_above_hull_meV_per_atom": 14, "magnetic_order": "ferromagnetic", "kind_of_order_is_decided_in_this_method": false}, "notes_on_the_results": {"notes": ["The spectrum isn't settled, since shifts of the atoms by about 0.003 Å changed the energy or the moments by more than harmonic forces allow.", "So the following numbers, which the forces give all the same, don't count as values. They may be far off, and show neither that the crystal is stable nor that it would distort. They were found by frozen waves at 8 distinct wavevectors, interpolated by phonopy from a superlattice that is at least 11 Å across. In its magnetic state the force constants repeat in a cell 2 times the primitive one, in which modes are counted. The lowest mode is 384i cm⁻¹ at q = (1/4, 1/4, 0).", "The modes are counted in a larger cell than the crystal's primitive one, and each wave holds several of the crystal's own. So Γ, the zone's boundary and a wave that doubles the cell are here the larger cell's, and no frequency counts as the crystal's value at one of those. At Γ the optical modes are at 368i, 291i, 208i, 167i, 96i, 70i, 35i, 84, 88, 125, 136, 136, 141, 152, 153, 162, 189, 192, 206, 218, 265, 290, 292, 303, 304, 316, 320, 338, 352, 360, 377, 397, 420, 427, 445, 461, 465, 473, 475, 493, 508, 540, 569, 644 and 650 cm⁻¹. That is without the field of a longitudinal wave, with which the highest is 683 cm⁻¹. The whole spectrum's top is 684 cm⁻¹.", "On the zone's boundary, where a wave doubles the cell, the lowest mode at each point is 384i cm⁻¹ at q = (1/4, 1/4, 0), 330i cm⁻¹ at q = (1/4, 1/4, 1/2), 286i cm⁻¹ at q = (1/2, 0, 1/2), 261i cm⁻¹ at q = (0, 0, 1) and 171i cm⁻¹ at q = (1/4, 1/4, 1).", "With every imaginary mode, which is 14.6% of all, taken as a real one of the same size, the sums over the zone give a mean frequency of 302 cm⁻¹, a zero-point energy of 56.2 meV per atom, and at 298 K an entropy of 23.1 and a heat capacity of 20.4 J/(K·mol of atoms).", "The remaining notes are on the crystal's structure and ground state.", "The crystal lies 14 meV per atom above another structure of this formula, one built by analogy with a form of LiDyO₂, in space group Pnma.", "The magnetic order is undecided, since no other order was obtained on this structure.", "A distortion to a lower symmetry strains the crystal by up to 0.3% and shifts atoms by up to 0.06 Å, which is averaged out in the structure that is given."]}, "run_times": {"this_property": ["r²SCAN single point, 25 runs (16 atoms, 256 k-points, spin-polarised): 4.4 to 18 min each on 16 vCPUs, summing to 4.6 h.", "r²SCAN single point, 84 runs (32 atoms, 128 k-points, spin-polarised): 14 to 73 min each on 32 vCPUs, summing to 47 h.", "r²SCAN single point, with its SCF unconverged, 170 runs (spin-polarised): from 5.8 min (16 atoms, 256 k-points) to 43 min (32 atoms, 128 k-points) on 16 vCPUs, summing to 61 h.", "PBEsol+U single point, 3 runs (spin-polarised): from 53 s to 2.9 min (both of those: 32 atoms, 24 k-points) on 4 vCPUs (AMD EPYC), summing to 5.1 min.", "PBEsol+U search for the lowest filling of the orbitals (32 atoms, 8 k-points, spin-polarised, light settings): 9.2 min on 4 vCPUs (AMD EPYC).", "PBEsol+U relaxation, 2 runs (32 atoms, spin-polarised): 3.1 min (108 k-points, 2 steps) and 9.5 min (24 k-points, 18 steps) on 16 vCPUs.", "PBEsol+U single point with band energies (8 atoms, 384 k-points, bands at 172 k-points, spin-polarised): 28 s on 16 vCPUs (AMD EPYC).", "PBEsol+U single point with band energies (8 atoms, 384 k-points, bands at 10 k-points, spin-polarised): 1.7 min on 4 vCPUs (AMD EPYC).", "PBEsol+U DFPT permittivity and Born charges with their ground state (8 atoms, 144 k-points, 288-point k-mesh for the field's response in a reduced basis, 800-point k-mesh for the sum of the electric susceptibility, spin-polarised): 2.3 min on 16 vCPUs (AMD EPYC).", "phonopy, phonon spectrum and thermal properties from given force constants (16 atoms): 5 s on 4 vCPUs (AMD EPYC).", "Together these used 2553 vCPU-hours."]}}